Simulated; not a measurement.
{"formula": "Zn3O(SO4)2", "space_group": "P2_1/m", "property": "point defect", "of": {"defect": "C on O's site", "site": ["O", "2e", 0.6333, 0.25, 0.2556]}, "method": {"name": "HSE06 supercell at one k-point, with the atoms held where r²SCAN left them after a search in PBEsol, and corrected for its size", "program": "VASP 6.6.1, with our DFT code for the band gap and the permittivities, and pydefect 0.10.1 for the correction", "known_error": "Only two deep acceptors' levels were checked, which were 0.06 and 0.13 eV deeper than measured; it binds localised holes less deeply than our study in r²SCAN, by up to 2 eV in the widest gaps."}, "notes": ["Charges from +2 to −2 were calculated, in a supercell of 84 atoms whose images lie 9.9 Å apart. There, at one mean-value k-point, away from Γ, VASP relaxed 21 defect structures with PBEsol, and then, with r²SCAN, the best at each charge that the defect held. A relaxation stops, often at its first step in the second functional, once it is predicted to gain under 4 meV more in the first or 8 meV in the second, and that gain is counted. One that runs out of steps may have up to 50 meV left. The size correction (after Kumagai and Oba) uses a static permittivity of 7.2 to 14.0 by axis. Of two sites it is on the one that is lowest at a charge of −2, by 0.26 eV in PBEsol. Its other charges were started only there, and on another site its levels may differ. Of the seven sites that O has, only three were calculated.", "VASP then ran HSE06 on six of the defect's structures and on the perfect cell, with the atoms held. Those are the states that were stable in r²SCAN or might become so, and the hybrid hasn't tested any other charge. The valence-band top is the perfect cell's highest level, moved by r²SCAN's step from its k-point to the true top, and the gap of 5.6 eV is HSE06's by our DFT code.", "Only the nearest neighbours are listed, so longer bonds may be left out.", "The remaining notes are on the crystal's structure and ground state.", "The gap in r²SCAN is typically 20 to 30% too narrow, by our tests."], "caution": "Some of these results are doubtful; see the notes after them.", "values": {"host_band_gap_eV": 5.62, "stable_charges": [2, 1, 0, -1, -2], "transition_levels": [{"charges": "+2/+1", "above_valence_band_eV": 1.8, "below_conduction_band_eV": 3.82}, {"charges": "+1/0", "above_valence_band_eV": 2.32, "below_conduction_band_eV": 3.3}, {"charges": "0/-1", "above_valence_band_eV": 4.02, "below_conduction_band_eV": 1.6}, {"charges": "-1/-2", "above_valence_band_eV": 4.29, "below_conduction_band_eV": 1.33}]}, "structure": {"cell": {"a": 7.397, "b": 6.651, "c": 7.934, "beta": 117.83}, "sites": [["Zn", "2a", 0, 0, 0], ["Zn", "2e", 0.1662, 0.25, 0.7778], ["Zn", "2e", 0.3743, 0.25, 0.2572], ["S", "2e", 0.5556, 0.25, 0.7143], ["S", "2e", 0.8489, 0.25, 0.3], ["O", "2e", 0.1301, 0.25, 0.008], ["O", "2e", 0.3983, 0.25, 0.5135], ["O", "2e", 0.4529, 0.25, 0.8351], ["O", "2e", 0.6333, 0.25, 0.2556], ["O", "2e", 0.9775, 0.25, 0.506], ["O", "4f", 0.1085, 0.5698, 0.7869], ["O", "4f", 0.3108, 0.5703, 0.2422]], "relaxed_in": "r²SCAN", "starting_structure": "a measured one from the Crystallography Open Database"}, "ground_state": {"method": "r²SCAN", "program": "our DFT code", "energy_above_hull_meV_per_atom": 6, "magnetic_order": "none"}, "notes_on_the_results": {"notes": ["As the Fermi level rises through the gap, the defect's charge goes from +2 to +1, then 0, then −1, then −2. (+2/+1) lies 1.80 eV above the valence-band top and 3.82 eV below the conduction-band bottom. (+1/0) lies 2.32 eV above the valence-band top and 3.30 eV below the conduction-band bottom. (0/−1) lies 4.02 eV above the valence-band top and 1.60 eV below the conduction-band bottom. (−1/−2) lies 4.29 eV above the valence-band top and 1.33 eV below the conduction-band bottom.", "Counting from the valence-band top, the study from r²SCAN's energies, in the same gap, has (+2/+1) at 1.74 eV; (+1/0) at 2.39 eV; (0/−1) at 4.04 eV; (−1/−2) at 4.23 eV. That study's energy at a charge of −1 isn't plain r²SCAN's, whose self-interaction tends to spread a carrier. The trapped hole's energy is taken from its orbital, as calculated in the same structure without that carrier.", "At a charge of −2, it has 1 S at 1.57 Å and 2 Zn at 1.91 to 1.96 Å, where O had 1 S at 1.46 Å and 1 Zn at 1.92 Å, and lies 1.0 Å off the site, and one O atom has moved 1.2 Å away from the defect's site. At a charge of −1, with one unpaired electron and 74% of the atoms' spin on one C, it has 1 S at 1.65 Å and 2 Zn at 1.95 to 2.01 Å, where O had 1 S at 1.46 Å and 1 Zn at 1.92 Å, and lies 1.0 Å off the site, and one O atom has moved 1.2 Å away from the defect's site. At a charge of 0, it has 1 O at 1.21 Å and 1 Zn at 2.04 Å, where O had 1 S at 1.46 Å and 1 Zn at 1.92 Å (of which 1 S is now 1.95 Å away), and lies 0.7 Å off the site, and one O atom has moved 1.2 Å off its site. At a charge of +1, with one unpaired electron and 83% of the atoms' spin on one S and three O, it has 1 O at 1.15 Å and 1 Zn at 2.07 Å, where O had 1 S at 1.46 Å and 1 Zn at 1.92 Å (of which 1 S is now 2.28 Å away), and lies 0.9 Å off the site, and one O atom has moved 1.2 Å off its site. At a charge of +2, it has 1 O at 1.13 Å and 1 Zn at 2.11 Å, where O had 1 S at 1.46 Å and 1 Zn at 1.92 Å (of which 1 S is now 2.61 Å away), and lies 1.3 Å off the site, and one O atom has moved 1.4 Å off its site.", "At a charge of −1, HSE06 leaves a force of 1.6 eV/Å, net of any in the perfect cell, on an atom, so that state might gain up to some tenths of an eV by relaxing. With self-interaction taken out, the study in r²SCAN traps a hole 4.23 eV from the valence-band top, at a charge of −1. Methods can differ by half an eV or more on such a carrier, even on one structure.", "At a charge of +2 at least one starting structure didn't settle, or rearranged the whole cell, and is left out. It didn't settle on every site, so a lower one may have been missed.", "HSE06 often makes so wide a gap too narrow, by a few tenths of an eV or, in the widest, by over 2 eV, so levels may lie further from one edge or both than is given, and one just inside the true gap may be missed."]}, "run_times": {"this_property": ["Our DFT code, r²SCAN single point (28 atoms, 36 k-points): 11 s on 4 vCPUs (AMD EPYC).", "Our DFT code, HSE06 single point (28 atoms, 20 k-points): 59 s on 16 vCPUs (AMD EPYC).", "Our DFT code, r²SCAN single point with band energies (28 atoms, 64 k-points, bands at 4 k-points): 9 s on 16 vCPUs (AMD EPYC).", "Our DFT code, r²SCAN DFPT Γ-point phonons, permittivity and Born charges with their ground state (28 atoms, 36 k-points, further k-points of its own for the field's response): 91 s on 16 vCPUs (AMD EPYC).", "pydefect, finite-size charge corrections, 27 runs: 2 to 6 s each on 4 vCPUs, summing to 72 s.", "Its runs, timed or not, include those on the perfect crystal, and the semilocal search for the defect's structures."]}}